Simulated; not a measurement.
{"formula": "ScWO4", "space_group": "Cmmm", "property": "altermagnetism and spin splitting", "method": {"name": "r²SCAN+U (U = 3 eV on W)", "program": "dft", "known_error": "Its classing of a given order agreed with a second analysis for all 137 antiferromagnets in our tests, so it is as sure as the calculated order and structure."}, "notes": ["These values belong to the calculated collinear order, which may well not be the real one, and another order would have others.", "The values leave out spin–orbit coupling.", "The remaining notes are on the crystal's structure and ground state.", "The gap in r²SCAN+U may be too narrow, but a U on Mo or W can also open a gap in a crystal that is really a metal.", "The magnetic orders were compared without spin–orbit coupling, which is strong on W, and can change which is lowest.", "r²SCAN+U can choose the wrong magnetic order, or give one to a crystal that really has none.", "A U can give moments to a compound with one d electron that really has none, as it does the metal SrVO₃, and VO₂, whose ions really pair."], "caution": "The crystal's structure or ground state is in some doubt; see the notes after the results.", "structure": {"cell": {"a": 6.546, "b": 6.709, "c": 3.197}, "sites": [["Sc", "2a", 0, 0, 0], ["W", "2c", 0.5, 0, 0.5], ["O", "4h", 0.2096, 0, 0.5], ["O", "4i", 0, 0.3135, 0]], "relaxed_in": "r²SCAN+U (U = 3 eV on W)", "starting_structure": "a calculated one, made by putting other elements into a structure from the Materials Project or the Crystallography Open Database and relaxing it with the learned potential PET-OMat"}, "values": {"is_altermagnet": false, "largest_spin_moment_within_a_sphere_μB": 0.45}, "ground_state": {"method": "r²SCAN+U", "program": "dft", "energy_above_hull_meV_per_atom": 0, "magnetic_order": "antiferromagnetic"}, "notes_on_the_results": {"notes": ["In the calculated order, spins are parallel out to 3.20 Å, and opposed in half of the W–W pairs at 4.69 Å and in half at 5.67 Å. The real crystal's pattern can be another.", "It isn't an altermagnet, since a translation takes one spin's atoms to the other's, which makes the two spins' bands the same at every k-point. None of the orders that were searched is one.", "The remaining notes are on the crystal's structure and ground state.", "A U works against bonds between atoms of Mo or W, and favours moments in their place: in our tests with r²SCAN, it removed the pairs of MoO₂'s measured structure, and took the real La₂Mo₂O₇ from 9 to 67 meV per atom above the hull. Here such atoms have moments and lie near enough to bond, so those moments, the structure and any gap may be false, and the crystal may seem more stable than it is."]}}